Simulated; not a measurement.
{"formula": "AgVO2(IO3)2", "space_group": "Pccn", "property": "relaxed structure and ground state", "method": {"name": "r²SCAN+D3", "program": "dft", "in_general": "The crystal is relaxed with density functional theory in a plane-wave PAW code, using r²SCAN+D3, with spin. That is r²SCAN, a meta-GGA functional, with the D3(BJ) correction for dispersion forces. DFT starts from a learned potential's guess (PET-MAD or PET-OMat) where that lies near the starting structure, and from the starting structure too where the guess goes far. A few collinear magnetic orders are tried wherever a moment survives, and the relaxation keeps the starting symmetry unless such an order lowers it. All this is at 0 K, for perfectly ordered crystals, without zero-point energy, spin–orbit coupling or a Hubbard U. D3 adds an attraction between pairs of atoms, whose strength goes by their elements and their numbers of neighbours. It is used with Becke–Johnson damping and without its three-body term. D4 has one, but its pair terms differ too, since they depend on charges and have other fitted numbers. In the binding between layers, chains or molecules, that difference outweighed the triples in about half of 38 crystals that we compared. For some elements the pairs' strength can change abruptly with the number of neighbours, which put steps of up to 75 meV per atom in the energies of their measured crystals as we scaled the cells. Such steps turned up with Cr, Mn, Fe, Co, Ni, Ge, Mo, Tc, Ru, Pd, In, Sn, W, Re, Tl and Pb, though seldom with some of them."}, "structure": {"cell": {"a": 10.674, "b": 17.351, "c": 14.089}, "sites": [["Ag", "8e", 0.2416, 0.1367, 0.2389], ["Ag", "8e", 0.2472, 0.1324, 0.0159], ["V", "8e", 0.2336, 0.6055, 0.2372], ["V", "8e", 0.2377, 0.6108, 0.9932], ["I", "8e", -0.0009, 0.5101, 0.3771], ["I", "8e", 0.0073, 0.2165, 0.6234], ["I", "8e", 0.0161, 0.7086, 0.6243], ["I", "8e", 0.0416, 0.0218, 0.3757], ["O", "8e", 0.0651, 0.1176, 0.6215], ["O", "8e", 0.0736, 0.1036, 0.1214], ["O", "8e", 0.1034, 0.1352, 0.8799], ["O", "8e", 0.1081, 0.117, 0.3805], ["O", "8e", 0.1054, 0.2451, 0.725], ["O", "8e", 0.1069, 0.6628, 0.7228], ["O", "8e", 0.1067, 0.2499, 0.0263], ["O", "8e", 0.1105, 0.5272, 0.2761], ["O", "8e", 0.1161, 0.5207, 0.4726], ["O", "8e", 0.1197, 0.6716, 0.5288], ["O", "8e", 0.1245, 0.6681, 0.0226], ["O", "8e", 0.1332, 0.5167, 0.978], ["O", "8e", 0.1375, 0.5098, 0.776], ["O", "8e", 0.1395, 0.676, 0.2223], ["O", "8e", 0.2429, 0.6264, 0.8748], ["O", "8e", 0.2485, 0.5664, 0.1261]], "relaxed_in": "r²SCAN+D3", "starting_structure": "a measured one from the Crystallography Open Database", "before_relaxation": {"space_group": "Pccn", "cell": {"a": 10.709, "b": 17.599, "c": 14.286}, "sites": [["Ag", "8e", 0.2408, 0.135, 0.2419], ["Ag", "8e", 0.2472, 0.1305, 0.0127], ["V", "8e", 0.2363, 0.605, 0.2347], ["V", "8e", 0.2375, 0.6113, 0.9906], ["I", "8e", 0.0036, 0.5125, 0.3763], ["I", "8e", 0.014, 0.217, 0.6242], ["I", "8e", 0.0176, 0.7065, 0.6231], ["I", "8e", 0.0403, 0.0181, 0.3755], ["O", "8e", 0.0689, 0.1196, 0.6229], ["O", "8e", 0.0716, 0.1034, 0.1226], ["O", "8e", 0.1015, 0.1341, 0.8796], ["O", "8e", 0.1036, 0.1126, 0.3793], ["O", "8e", 0.107, 0.2466, 0.7253], ["O", "8e", 0.1085, 0.6657, 0.7213], ["O", "8e", 0.1101, 0.2498, 0.0274], ["O", "8e", 0.112, 0.5272, 0.2759], ["O", "8e", 0.1161, 0.5231, 0.4722], ["O", "8e", 0.1189, 0.6729, 0.5283], ["O", "8e", 0.1263, 0.6679, 0.024], ["O", "8e", 0.1288, 0.5194, 0.9771], ["O", "8e", 0.1345, 0.5142, 0.778], ["O", "8e", 0.1404, 0.674, 0.2209], ["O", "8e", 0.242, 0.6294, 0.8755], ["O", "8e", 0.2495, 0.5663, 0.1263]]}}, "values": {"volume_Å3_per_atom": 13.59, "density_g_per_cm3": 5.5, "formation_energy_eV_per_atom": -0.935, "band_gap_eV": 1.48, "least_direct_gap_eV": 1.48, "magnetic_order": "none"}, "measured": ["The calculation began from the structure of COD 7024505 (Sun et al., Dalton transactions (Cambridge, England : 2003), 2010, doi:10.1039/b917907k)."], "notes_on_the_results": {"notes": ["Relaxed AgVO₂(IO₃)₂: space group Pccn, 192 atoms in the primitive cell, 13.59 Å³ per atom, 5.50 g/cm³", "Neighbours: Ag1 has 7 O at 2.47 to 2.82 Å and 1 Ag at 3.14 Å [1 more O at 3.30 Å]. Ag2 has 8 O (6 at 2.43 to 2.57 and 2 at 2.93 to 3.06 Å) and 1 Ag at 3.14 Å. V1 and V2 have 6 O (2 at 1.60 to 1.71 and 4 at 1.92 to 2.23 Å, the nearest two 100 to 104° apart) [VO₆ octahedron, uneven bonds, angles 79 to 104°]. I1, I2, I3 and I4 have 3 O at 1.80 to 1.88 Å [IO₃ trigonal pyramid]. O1, O2, O3, O4, O5 and O7 have 1 I at 1.80 to 1.84 Å and 2 Ag at 2.43 to 2.67 Å. O6, O8 and O10 have 1 I at 1.86 to 1.88 Å and 1 V at 1.92 to 1.98 Å (I–O–V 137 to 148°). O9 has 1 I at 1.84 Å and 1 V at 2.23 Å (I–O–V 130°). O11 and O14 have 1 V at 1.60 to 1.62 Å. O12 and O13 have 1 I at 1.82 to 1.86 Å, 1 V at 1.99 to 2.22 Å (I–O–V 132 to 140°) and 1 Ag at 2.82 to 2.93 Å. O15 has 2 V at 1.69 and 1.99 Å (159° apart). O16 has 2 V at 1.71 and 2.03 Å (133° apart). The shortest Ag–I distance is 3.36 Å and V–V 3.44 Å.", "DFT ends in this structure both from the starting structure and from a learned potential's guess.", "Formation energy: −0.935 eV per atom, from fcc Ag (space group Fm-3m), bcc V (space group Im-3m), solid I₂ (space group Cmce) and O₂ molecules.", "Magnetism: no moments survive from a start with parallel spins.", "Band gap (r²SCAN+D3): 1.48 eV, direct, at Γ."]}, "run_times": {"this_calculation": ["The learned potential PET-OMat, first guess at the structure, which DFT may not use (192 atoms): 44 s on 4 vCPUs (AMD EPYC).", "r²SCAN+D3 single point, 3 runs (192 atoms): from 2.7 min to 5.5 min (both of those: 4 k-points, spin-polarised) on 16 vCPUs, summing to 12 min.", "r²SCAN+D3 relaxation, 3 runs (192 atoms, 4 k-points): from 83 s (2 steps) to 4.7 min (9 steps) on 16 vCPUs, summing to 9.4 min.", "r²SCAN+D3 single point with band energies, 2 runs (192 atoms, 4 k-points): 82 s (bands at 5 k-points) and 3.5 min (bands at 20 k-points) on 16 vCPUs (AMD EPYC).", "s-dftd3, D3 dispersion energies at several volumes (192 atoms): 2 s on 4 vCPUs (AMD EPYC).", "Together these used 7.0 vCPU-hours."]}}